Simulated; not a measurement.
{"series": "Hf through sheets with no defect", "what_changes": "the sheet", "about": "These values are gathered from the members' own records, and the series may have further members that aren't given here. A pair of members is compared in the methods that have both. The methods disagree on it if two put it in opposite orders, each by more than any stated margin, and it's otherwise too close to tell if one is within that margin. Signs are counted likewise. A percentage is null where the mean size is within the margin. Agreement between methods doesn't show that they're right.", "quantities": [{"quantity": "the barrier for one neutral atom to pass through, from where it lands on the upper face (0 where it falls into the opening; a low one can hide a deep trap, as it leaves out the energy to get away), in eV", "methods_and_checks": ["Plane-wave PAW DFT in our DFT code, on a neutral, free-standing sheet. r²SCAN+rVV10 (in TaS₂ and NbS₂, rev-vdW-DF2) relaxed the minima and paths, which the learned potential PET-MAD-S 1.6 proposed, and the other functionals are single points at its structures. The barriers are unchecked, as we found no measured one for a metal's passage through a known opening. Against related measurements, mostly on supported sheets or bulk crystals, r²SCAN+rVV10 missed two of our marks. Taking a top under the free atom's energy plus 0.3 eV as passable, it gave 4 of 5 reported outcomes (3 of them inferred with DFT's help), but not the only one that was blocked, Au at bilayer silica. For K on graphene it gave a binding 46% (0.46 eV) stronger, and a height just over 7% lower, than those on graphite, against marks of 25% and 7%. It met our marks on 6 bond lengths in graphene's holes (1.2% off on average; 4 are EXAFS fits of N-doped carbon powders) and on adatoms' sites and magnetism (5 of 6 right, but not Co's site). The search can miss a lower path or minimum. A second one, with other random starts and twice the effort, moved 5 of 58 random cases' barriers by over 0.1 eV: one down by 0.4 eV (53%), and four up by 8 to 14%. Another learned potential led DFT to a barrier over 0.1 eV lower in 2 of 27 (by 4 to 5%), and to such a deeper minimum in 1 of 28 (by 7% of its binding). Cells about twice as large moved 10 barriers by 0.05 eV on average (1.5% of their mean, but 45% of the smallest), and their binding energies by up to 7%, though the cases that depend most on the k-mesh weren't among them. In 4 cases VASP, on the same structures, differed by up to 0.02 eV in the barrier (at most 8%) and up to 0.13 eV in the binding energy (29% of that one)."], "members": [{"member": "graphene", "r²SCAN+rVV10": 6.28, "HSE06+rVV10": 6.84, "rev-vdW-DF2": 6.2, "RPBE": 5.88}, {"member": "hexagonal bilayer SiO₂", "note": "A trap lies on the path, out of which the atom has to climb about 3.5 eV in r²SCAN+rVV10, more than the barrier from above. In r²SCAN+rVV10 the cell's moment is 2 μB at the upper landing and 0 at the top, so the barrier assumes that the spin changes freely on the way.", "r²SCAN+rVV10": 2.28, "HSE06+rVV10": 2.29, "rev-vdW-DF2": 1.84, "RPBE": 1.88}, {"member": "monolayer 1H-MoSe₂", "note": "A trap lies on the path, out of which the atom has to climb about 2.6 eV in r²SCAN+rVV10, more than the barrier from above. The highest hop stays outside the sheet, on one face, so the crossing itself is easier than the barrier. In r²SCAN+rVV10 the cell's moment is 4 μB at the upper landing and 2 at the top, so the barrier assumes that the spin changes freely on the way. The top is a crossing of two electronic states, and not a smooth saddle. Other functionals would put that crossing elsewhere, so their single points there are probably too low. Another proposed path gave no reliable top, and could be lower.", "r²SCAN+rVV10": 0.31, "HSE06+rVV10": 0.29, "rev-vdW-DF2": 0.26, "RPBE": 0.32}, {"member": "monolayer 1H-MoS₂", "note": "A trap lies on the path, out of which the atom has to climb about 4.3 eV in r²SCAN+rVV10, more than the barrier from above. In r²SCAN+rVV10 the cell's moment is 4 μB at the upper landing and 0 at the top, so the barrier assumes that the spin changes freely on the way.", "r²SCAN+rVV10": 2.48, "HSE06+rVV10": 1.99, "rev-vdW-DF2": 2.41, "RPBE": 2.75}, {"member": "monolayer 1H-MoTe₂", "note": "A trap lies on the path, out of which the atom has to climb about 4.3 eV in r²SCAN+rVV10, more than the barrier from above. In r²SCAN+rVV10 the cell's moment is 4 μB at the upper landing and 2 at the top, so the barrier assumes that the spin changes freely on the way. The top is a crossing of two electronic states, and not a smooth saddle. Other functionals would put that crossing elsewhere, so their single points there are probably too low.", "r²SCAN+rVV10": 0.39, "HSE06+rVV10": 0.37, "rev-vdW-DF2": 0.24, "RPBE": 0.32}, {"member": "monolayer 1H-NbS₂", "rev-vdW-DF2": 3.04, "r²SCAN+rVV10": 3.29, "RPBE": 3.04}, {"member": "monolayer 1H-TaS₂", "rev-vdW-DF2": 3.54, "r²SCAN+rVV10": 3.75, "RPBE": 3.54}, {"member": "monolayer 1H-WSe₂", "note": "A trap lies on the path, out of which the atom has to climb about 3.0 eV in r²SCAN+rVV10, more than the barrier from above. The highest hop stays outside the sheet, on one face, so the crossing itself is easier than the barrier. In r²SCAN+rVV10 the cell's moment is 4 μB at the upper landing and 2 at the top, so the barrier assumes that the spin changes freely on the way.", "r²SCAN+rVV10": 0.42, "HSE06+rVV10": 0.37, "rev-vdW-DF2": 0.35, "RPBE": 0.4}, {"member": "monolayer 1H-WS₂", "note": "A trap lies on the path, out of which the atom has to climb about 4.7 eV in r²SCAN+rVV10, more than the barrier from above. In r²SCAN+rVV10 the cell's moment is 4 μB at the upper landing and 0 at the top, so the barrier assumes that the spin changes freely on the way.", "r²SCAN+rVV10": 3.27, "HSE06+rVV10": 3.09, "rev-vdW-DF2": 3.25, "RPBE": 3.57}, {"member": "monolayer 1T-HfSe₂", "note": "In r²SCAN+rVV10 the cell's moment is 2 μB at the upper landing and 0 at the top, so the barrier assumes that the spin changes freely on the way. The finer k-mesh moved r²SCAN+rVV10's binding energy from 5.13 to 4.51 eV, so it probably depends on the cell's size too.", "r²SCAN+rVV10": 1.68, "HSE06+rVV10": 1.76, "rev-vdW-DF2": 1.49, "RPBE": 1.52}, {"member": "monolayer 1T-HfS₂", "note": "The finer k-mesh moved r²SCAN+rVV10's binding energy from 5.32 to 4.78 eV, so it probably depends on the cell's size too.", "r²SCAN+rVV10": 2.71, "HSE06+rVV10": 2.65, "rev-vdW-DF2": 2.38, "RPBE": 2.38}, {"member": "monolayer 1T-PtSe₂", "note": "In its deepest minimum the guest has taken the site of one Pt, which it has pushed 2.0 Å away. That minimum still counts, as that atom keeps at least half of its bonds. The finer k-mesh moved r²SCAN+rVV10's barrier from 1.23 to 1.50 eV, so it probably depends on the cell's size too.", "r²SCAN+rVV10": 1.5, "HSE06+rVV10": 1.63, "rev-vdW-DF2": 1.35, "RPBE": 1.49}, {"member": "monolayer 1T-PtS₂", "note": "A trap lies on the path, out of which the atom has to climb about 2.9 eV in r²SCAN+rVV10, more than the barrier from above.", "r²SCAN+rVV10": 0.46, "HSE06+rVV10": 0.54, "rev-vdW-DF2": 0.37, "RPBE": 0.18}, {"member": "monolayer 1T-SnS₂", "note": "A trap lies on the path, out of which the atom has to climb about 3.4 eV in r²SCAN+rVV10, more than the barrier from above. In r²SCAN+rVV10 the cell's moment is 2 μB at the upper landing and 0 at the top, so the barrier assumes that the spin changes freely on the way. The finer k-mesh moved r²SCAN+rVV10's binding energy from 7.06 to 6.60 eV, so it probably depends on the cell's size too. On that mesh the guest leaves a band partly filled, which at this coverage costs an energy that a lone atom wouldn't pay.", "r²SCAN+rVV10": 1.44, "HSE06+rVV10": 1.07, "rev-vdW-DF2": 1.32, "RPBE": 1.39}, {"member": "monolayer 1T-TiS₂", "note": "A trap lies on the path, out of which the atom has to climb about 2.2 eV in r²SCAN+rVV10, more than the barrier from above.", "r²SCAN+rVV10": 1.45, "HSE06+rVV10": 0.95, "rev-vdW-DF2": 1.39, "RPBE": 1.33}, {"member": "monolayer 1T-ZrS₂", "note": "The finer k-mesh moved r²SCAN+rVV10's binding energy from 5.98 to 5.52 eV, so it probably depends on the cell's size too.", "r²SCAN+rVV10": 2.29, "HSE06+rVV10": 2.22, "rev-vdW-DF2": 2.01, "RPBE": 1.91}, {"member": "monolayer GaS", "note": "A trap lies on the path, out of which the atom has to climb about 4.2 eV in r²SCAN+rVV10, more than the barrier from above. The highest hop stays outside the sheet, on one face, so the crossing itself is easier than the barrier.", "r²SCAN+rVV10": 0.05, "HSE06+rVV10": 0.04, "rev-vdW-DF2": 0.07, "RPBE": 0.11}, {"member": "monolayer GaSe", "note": "A trap lies on the path, out of which the atom has to climb about 3.2 eV in r²SCAN+rVV10, more than the barrier from above. The highest hop stays outside the sheet, on one face, so the crossing itself is easier than the barrier. In r²SCAN+rVV10 the cell's moment is 4 μB at the upper landing and 2 at the top, so the barrier assumes that the spin changes freely on the way.", "r²SCAN+rVV10": 0.06, "HSE06+rVV10": 0.07, "rev-vdW-DF2": 0.08, "RPBE": 0.14}, {"member": "monolayer InSe", "note": "At the landing from above the guest has pulled one of the sheet's atoms from its place, so the opening has changed.", "r²SCAN+rVV10": 1.27, "HSE06+rVV10": 1.08, "rev-vdW-DF2": 1.21, "RPBE": 1.34}, {"member": "monolayer h-BN", "r²SCAN+rVV10": 3.6, "HSE06+rVV10": 4.06, "rev-vdW-DF2": 3.59, "RPBE": 3.3}], "agreement": {"margin": 0.1, "all methods": {"on_each_member's_sign": {"agree": 18, "disagree": 0}, "on_each_pair's_order": {"agree": 166, "disagree": 8, "too_close_to_tell": 16}}, "rev-vdW-DF2 against r²SCAN+rVV10": {"on_each_member's_sign": {"agree": 18, "disagree": 0}, "on_each_pair's_order": {"agree": 176, "disagree": 0, "too_close_to_tell": 14}, "mean_difference": -0.13, "mean_absolute_difference_as_percent_of_the_mean_size": 6.8, "mean_absolute_difference_in_changes_between_members_as_percent_of_their_mean_size": 7.7}, "RPBE against r²SCAN+rVV10": {"on_each_member's_sign": {"agree": 18, "disagree": 0}, "on_each_pair's_order": {"agree": 170, "disagree": 3, "too_close_to_tell": 17}, "mean_difference": -0.11, "mean_absolute_difference_as_percent_of_the_mean_size": 9.7, "mean_absolute_difference_in_changes_between_members_as_percent_of_their_mean_size": 13.8}, "HSE06+rVV10 against r²SCAN+rVV10": {"on_each_member's_sign": {"agree": 16, "disagree": 0}, "on_each_pair's_order": {"agree": 139, "disagree": 3, "too_close_to_tell": 11}, "mean_difference": -0.035, "mean_absolute_difference_as_percent_of_the_mean_size": 10.3, "mean_absolute_difference_in_changes_between_members_as_percent_of_their_mean_size": 17.3}}}, {"quantity": "the atom's binding energy in the deepest minimum that was found at the opening with the sheet's atoms in their places, from the free atom (positive where it binds), in eV", "methods_and_checks": ["Plane-wave PAW DFT in our DFT code, on a neutral, free-standing sheet. r²SCAN+rVV10 (in TaS₂ and NbS₂, rev-vdW-DF2) relaxed the minima and paths, which the learned potential PET-MAD-S 1.6 proposed, and the other functionals are single points at its structures. The barriers are unchecked, as we found no measured one for a metal's passage through a known opening. Against related measurements, mostly on supported sheets or bulk crystals, r²SCAN+rVV10 missed two of our marks. Taking a top under the free atom's energy plus 0.3 eV as passable, it gave 4 of 5 reported outcomes (3 of them inferred with DFT's help), but not the only one that was blocked, Au at bilayer silica. For K on graphene it gave a binding 46% (0.46 eV) stronger, and a height just over 7% lower, than those on graphite, against marks of 25% and 7%. It met our marks on 6 bond lengths in graphene's holes (1.2% off on average; 4 are EXAFS fits of N-doped carbon powders) and on adatoms' sites and magnetism (5 of 6 right, but not Co's site). The search can miss a lower path or minimum. A second one, with other random starts and twice the effort, moved 5 of 58 random cases' barriers by over 0.1 eV: one down by 0.4 eV (53%), and four up by 8 to 14%. Another learned potential led DFT to a barrier over 0.1 eV lower in 2 of 27 (by 4 to 5%), and to such a deeper minimum in 1 of 28 (by 7% of its binding). Cells about twice as large moved 10 barriers by 0.05 eV on average (1.5% of their mean, but 45% of the smallest), and their binding energies by up to 7%, though the cases that depend most on the k-mesh weren't among them. In 4 cases VASP, on the same structures, differed by up to 0.02 eV in the barrier (at most 8%) and up to 0.13 eV in the binding energy (29% of that one)."], "members": [{"member": "graphene", "r²SCAN+rVV10": 1.64, "HSE06+rVV10": 1.62, "rev-vdW-DF2": 1.62, "RPBE": 0.89}, {"member": "hexagonal bilayer SiO₂", "note": "In r²SCAN+rVV10 a minimum with an atom of the sheet out of its place lies 2.17 eV deeper.", "r²SCAN+rVV10": 1.92, "HSE06+rVV10": 1.76, "rev-vdW-DF2": 1.95, "RPBE": 1.25}, {"member": "monolayer 1H-MoSe₂", "note": "In r²SCAN+rVV10 a minimum with an atom of the sheet out of its place lies 0.89 eV deeper. In its deepest minimum the guest has taken the site of one Mo, which it has pushed 1.9 Å away. That minimum still counts, as that atom keeps at least half of its bonds. The top is a crossing of two electronic states, and not a smooth saddle. Other functionals would put that crossing elsewhere, so their single points there are probably too low. Another proposed path gave no reliable top, and could be lower.", "r²SCAN+rVV10": 3.68, "HSE06+rVV10": 4.33, "rev-vdW-DF2": 3.31, "RPBE": 2.32}, {"member": "monolayer 1H-MoS₂", "note": "In r²SCAN+rVV10 a minimum with an atom of the sheet out of its place lies 1.72 eV deeper.", "r²SCAN+rVV10": 2.94, "HSE06+rVV10": 2.93, "rev-vdW-DF2": 2.79, "RPBE": 2.04}, {"member": "monolayer 1H-MoTe₂", "note": "In its deepest minimum the guest has taken the site of one Mo, which it has pushed 2.0 Å away. That minimum still counts, as that atom keeps at least half of its bonds. The top is a crossing of two electronic states, and not a smooth saddle. Other functionals would put that crossing elsewhere, so their single points there are probably too low.", "r²SCAN+rVV10": 5.88, "HSE06+rVV10": 6.53, "rev-vdW-DF2": 5.53, "RPBE": 4.67}, {"member": "monolayer 1H-NbS₂", "rev-vdW-DF2": 7.72, "r²SCAN+rVV10": 7.52, "RPBE": 6.88}, {"member": "monolayer 1H-TaS₂", "rev-vdW-DF2": 7.15, "r²SCAN+rVV10": 7.02, "RPBE": 6.29}, {"member": "monolayer 1H-WSe₂", "note": "In r²SCAN+rVV10 a minimum with an atom of the sheet out of its place lies 1.45 eV deeper. In its deepest minimum the guest has taken the site of one W, which it has pushed 1.9 Å away. That minimum still counts, as that atom keeps at least half of its bonds.", "r²SCAN+rVV10": 2.81, "HSE06+rVV10": 3.15, "rev-vdW-DF2": 2.41, "RPBE": 1.35}, {"member": "monolayer 1H-WS₂", "note": "In r²SCAN+rVV10 a minimum with an atom of the sheet out of its place lies 2.09 eV deeper.", "r²SCAN+rVV10": 2.17, "HSE06+rVV10": 1.99, "rev-vdW-DF2": 2.02, "RPBE": 1.33}, {"member": "monolayer 1T-HfSe₂", "note": "The finer k-mesh moved r²SCAN+rVV10's binding energy from 5.13 to 4.51 eV, so it probably depends on the cell's size too.", "r²SCAN+rVV10": 4.51, "HSE06+rVV10": 4.49, "rev-vdW-DF2": 4.68, "RPBE": 4.0}, {"member": "monolayer 1T-HfS₂", "note": "The finer k-mesh moved r²SCAN+rVV10's binding energy from 5.32 to 4.78 eV, so it probably depends on the cell's size too.", "r²SCAN+rVV10": 4.78, "HSE06+rVV10": 4.67, "rev-vdW-DF2": 4.92, "RPBE": 4.19}, {"member": "monolayer 1T-PtSe₂", "note": "In its deepest minimum the guest has taken the site of one Pt, which it has pushed 2.0 Å away. That minimum still counts, as that atom keeps at least half of its bonds. The finer k-mesh moved r²SCAN+rVV10's barrier from 1.23 to 1.50 eV, so it probably depends on the cell's size too.", "r²SCAN+rVV10": 7.87, "HSE06+rVV10": 7.85, "rev-vdW-DF2": 7.52, "RPBE": 6.9}, {"member": "monolayer 1T-PtS₂", "note": "In its deepest minimum the guest has taken the site of one Pt, which it has pushed 2.1 Å away. That minimum still counts, as that atom keeps at least half of its bonds.", "r²SCAN+rVV10": 8.4, "HSE06+rVV10": 8.36, "rev-vdW-DF2": 8.05, "RPBE": 7.38}, {"member": "monolayer 1T-SnS₂", "note": "In r²SCAN+rVV10 a minimum with an atom of the sheet out of its place lies 2.47 eV deeper. The finer k-mesh moved r²SCAN+rVV10's binding energy from 7.06 to 6.60 eV, so it probably depends on the cell's size too. On that mesh the guest leaves a band partly filled, which at this coverage costs an energy that a lone atom wouldn't pay.", "r²SCAN+rVV10": 6.6, "HSE06+rVV10": 6.35, "rev-vdW-DF2": 6.87, "RPBE": 5.99}, {"member": "monolayer 1T-TiS₂", "note": "In r²SCAN+rVV10 a minimum with an atom of the sheet out of its place lies 0.57 eV deeper. In its deepest minimum the guest has opened a bond of the sheet, and pushed one Ti 1.5 Å from its site. That minimum still counts, as each atom keeps at least half of its bonds.", "r²SCAN+rVV10": 6.9, "HSE06+rVV10": 6.8, "rev-vdW-DF2": 6.78, "RPBE": 6.15}, {"member": "monolayer 1T-ZrS₂", "note": "The finer k-mesh moved r²SCAN+rVV10's binding energy from 5.98 to 5.52 eV, so it probably depends on the cell's size too.", "r²SCAN+rVV10": 5.52, "HSE06+rVV10": 5.39, "rev-vdW-DF2": 5.61, "RPBE": 4.97}, {"member": "monolayer GaS", "note": "In r²SCAN+rVV10 a minimum with an atom of the sheet out of its place lies 2.44 eV deeper.", "r²SCAN+rVV10": 2.81, "HSE06+rVV10": 2.86, "rev-vdW-DF2": 3.03, "RPBE": 2.23}, {"member": "monolayer GaSe", "note": "In r²SCAN+rVV10 a minimum with an atom of the sheet out of its place lies 0.69 eV deeper.", "r²SCAN+rVV10": 3.66, "HSE06+rVV10": 3.54, "rev-vdW-DF2": 3.78, "RPBE": 3.22}, {"member": "monolayer InSe", "note": "In r²SCAN+rVV10 a minimum with an atom of the sheet out of its place lies 0.05 eV deeper. At the landing from above the guest has pulled one of the sheet's atoms from its place, so the opening has changed.", "r²SCAN+rVV10": 4.65, "HSE06+rVV10": 4.53, "rev-vdW-DF2": 4.75, "RPBE": 4.24}, {"member": "monolayer h-BN", "r²SCAN+rVV10": 0.86, "HSE06+rVV10": 0.78, "rev-vdW-DF2": 0.77, "RPBE": 0.12}], "agreement": {"margin": 0.1, "all methods": {"on_each_member's_sign": {"agree": 20, "disagree": 0}, "on_each_pair's_order": {"agree": 176, "disagree": 7, "too_close_to_tell": 7}}, "rev-vdW-DF2 against r²SCAN+rVV10": {"on_each_member's_sign": {"agree": 20, "disagree": 0}, "on_each_pair's_order": {"agree": 182, "too_close_to_tell": 6}, "mean_difference": -0.044, "mean_absolute_difference_as_percent_of_the_mean_size": 4.1, "mean_absolute_difference_in_changes_between_members_as_percent_of_their_mean_size": 9.7}, "RPBE against r²SCAN+rVV10": {"on_each_member's_sign": {"agree": 20, "disagree": 0}, "on_each_pair's_order": {"agree": 180, "too_close_to_tell": 8}, "mean_difference": -0.786, "mean_absolute_difference_as_percent_of_the_mean_size": 17.1, "mean_absolute_difference_in_changes_between_members_as_percent_of_their_mean_size": 12.1}, "HSE06+rVV10 against r²SCAN+rVV10": {"on_each_member's_sign": {"agree": 18, "disagree": 0}, "on_each_pair's_order": {"agree": 147, "too_close_to_tell": 4}, "mean_difference": 0.0183, "mean_absolute_difference_as_percent_of_the_mean_size": 3.9, "mean_absolute_difference_in_changes_between_members_as_percent_of_their_mean_size": 9.8}}}]}